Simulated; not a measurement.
{"series": "Sn adatoms on faces of Ir", "what_changes": "the face", "about": "These values are gathered from the members' own records, and the series may have further members that aren't given here. A pair of members is compared in the methods that have both. The methods disagree on it if two put it in opposite orders, each by more than any stated margin, and it's otherwise too close to tell if one is within that margin. Signs are counted likewise. A percentage is null where the mean size is within the margin. Agreement between methods doesn't show that they're right.", "quantities": [{"quantity": "barrier for hopping, in the easiest direction, in eV", "methods_and_checks": ["Plane-wave PAW in the DFT code. Sites and paths were searched on a learned potential that was corrected to each member's first method, and were converged in every semilocal one, while any hybrid's values are single points. A barrier for hopping is the highest saddle on the lowest route that was found from the adatom's lowest site to a copy of it, less that site's energy. On flat faces, mostly of metals, r²SCAN+rVV10's barriers have a median error of 26% against 87 measurements, which misses our mark of 20%."], "members": [{"member": "Ir(100)", "r²SCAN+rVV10": 0.737, "PBEsol": 0.741, "RPBE": 0.615}, {"member": "Ir(110)", "note": "Its own record lists a doubt.", "PBEsol": 0.465, "r²SCAN+rVV10": 0.463, "RPBE": 0.376}, {"member": "Ir(111)", "r²SCAN+rVV10": 0.137, "PBEsol": 0.122, "RPBE": 0.106}], "agreement": {"margin": 0.02, "all methods": {"on_each_member's_sign": {"agree": 3, "disagree": 0}, "on_each_pair's_order": {"agree": 3, "disagree": 0}}, "PBEsol against r²SCAN+rVV10": {"on_each_member's_sign": {"agree": 3, "disagree": 0}, "on_each_pair's_order": {"agree": 3, "disagree": 0}, "mean_difference": -0.003, "mean_absolute_difference_as_percent_of_the_mean_size": 1.6, "mean_absolute_difference_in_changes_between_members_as_percent_of_their_mean_size": 3.2}, "RPBE against r²SCAN+rVV10": {"on_each_member's_sign": {"agree": 3, "disagree": 0}, "on_each_pair's_order": {"agree": 3, "disagree": 0}, "mean_difference": -0.08, "mean_absolute_difference_as_percent_of_the_mean_size": 18.0, "mean_absolute_difference_in_changes_between_members_as_percent_of_their_mean_size": 15.2}}}, {"quantity": "adsorption energy, in eV", "methods_and_checks": ["Plane-wave PAW in the DFT code. Sites and paths were searched on a learned potential that was corrected to each member's first method, and were converged in every semilocal one, while any hybrid's values are single points. An adsorption energy is from the clean slab and the free atom, and is negative where the atom binds. Against 26 measured adsorption energies of metal atoms, nearly all on metals, r²SCAN+rVV10's median error is 26% (0.53 eV; always guessing the measured median gives 15%), and it binds too strongly in 21. That misses our mark of 10%."], "members": [{"member": "Ir(100)", "r²SCAN+rVV10": -5.974, "PBEsol": -5.948, "RPBE": -4.937}, {"member": "Ir(110)", "note": "Its own record lists a doubt.", "PBEsol": -5.986, "r²SCAN+rVV10": -5.892, "RPBE": -4.867}, {"member": "Ir(111)", "r²SCAN+rVV10": -4.96, "PBEsol": -4.971, "RPBE": -4.079}], "agreement": {"margin": 0.02, "all methods": {"on_each_member's_sign": {"agree": 3, "disagree": 0}, "on_each_pair's_order": {"agree": 2, "disagree": 1}}, "PBEsol against r²SCAN+rVV10": {"on_each_member's_sign": {"agree": 3, "disagree": 0}, "on_each_pair's_order": {"agree": 2, "disagree": 1}, "mean_difference": -0.0263, "mean_absolute_difference_as_percent_of_the_mean_size": 0.8, "mean_absolute_difference_in_changes_between_members_as_percent_of_their_mean_size": 11.8}, "RPBE against r²SCAN+rVV10": {"on_each_member's_sign": {"agree": 3, "disagree": 0}, "on_each_pair's_order": {"agree": 3, "disagree": 0}, "mean_difference": 0.981, "mean_absolute_difference_as_percent_of_the_mean_size": 17.5, "mean_absolute_difference_in_changes_between_members_as_percent_of_their_mean_size": 15.4}}}]}